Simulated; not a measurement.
{"formula": "La6PdSn2", "space_group": "P-62m", "property": "Mössbauer parameters", "of": {"nucleus": "119Sn"}, "method": {"name": "r²SCAN", "program": "dft", "known_error": "In our tests its isomer shifts missed 27 measured ones by 0.12 mm/s on average, and its splittings were typically a quarter off, and too large for tin(II)."}, "notes": ["The parameters are for atoms at rest. Velocities are for the γ ray of 23.87 keV. The splitting has the sign of eQVzz, for the excited level's tabulated quadrupole moment Q of −132 mb (Stone, IAEA, INDC(NDS)-0833, 2021).", "The hyperfine field rests on the calculated magnetic order, leaves out its orbital and dipolar parts, and isn't given as a value. At Sb in Pd₂MnSb it was 15% too large (Phys. Rev. C 13, OSTI 7362589).", "The isomer shift is against CaSnO₃ or SnO₂, from the density at the nucleus by a straight line that is fitted to the measured shifts of 27 sites. How well it ranks similar crystals hasn't been tested.", "Spin–orbit coupling is left out, which can move the gradients at and beside Sn. In our tests it moved some heavy elements' by next to nothing, and Bi's in Bi₂Se₃ by over half.", "The gradients are those of the magnetic state, whose order, uneven filling of the orbitals or slight distortion can give a site a gradient or an asymmetry that the structure's symmetry forbids.", "A range runs over a site's atoms, which the magnetic state makes differ.", "The remaining notes are on the crystal's structure and ground state.", "r²SCAN can give a metal moments that are too large, or that the real one lacks, and can choose the wrong order."], "caution": "The crystal's structure or ground state is in some doubt; see the notes after the results.", "structure": {"cell": {"a": 8.737, "c": 4.413}, "sites": [["La", "3f", 0.4136, 0, 0], ["La", "3g", 0.7565, 0, 0.5], ["Pd", "1a", 0, 0, 0], ["Sn", "2d", "1/3", "2/3", 0.5]], "relaxed_in": "r²SCAN", "starting_structure": "a calculated one from the Alexandria database"}, "values": {"sites": {"Sn": {"isomer_shift_mm_per_s": 1.88, "quadrupole_splitting_mm_per_s": {"from": -0.27, "to": -0.24}, "Vzz_1e21_V_per_m2": {"from": 2.81, "to": 3.15}, "asymmetry": {"from": 0.32, "to": 0.34}, "Vzz_axis": "along c", "contact_hyperfine_field_T": null}}}, "ground_state": {"method": "r²SCAN", "program": "dft", "energy_above_hull_meV_per_atom": 22, "magnetic_order": "antiferromagnetic", "kind_of_order_is_decided_in_this_method": false}, "notes_on_the_results": {"notes": ["At Sn the calculation gives a contact hyperfine field of size 1.6 to 4.5 T.", "By Löwdin's projections, Sn's valence shell holds 1.38 s and 3.10 p electrons, of which the p orbital along the axis of Vzz holds 1.03 electrons, and the two across it 1.04 each on average. These counts move charge from anions to cations, so they compare only between sites with like neighbours, and to about 0.03 electron. In our tests an imbalance of under 0.2 electron followed the gradient poorly. In a few test crystals an s electron was worth about +3.6 mm/s of shift, and a p electron −0.4.", "The remaining notes are on the crystal's structure and ground state.", "The magnetic order is undecided, since the lowest states are too close to rank with confidence.", "In its magnetic order, a distortion strains the crystal by up to 0.2% and shifts atoms by up to 0.02 Å, which is averaged out in the structure that is given."]}, "run_times": {"this_property": ["r²SCAN single point with electric field gradients, 2 runs (18 atoms, spin-polarised): 4.0 min (180 k-points) and 6.0 min (300 k-points) on 16 vCPUs (AMD EPYC).", "r²SCAN single point (18 atoms, 198 k-points, spin-polarised): 4.8 min on 16 vCPUs (AMD EPYC).", "Together these used 4.0 vCPU-hours."]}}